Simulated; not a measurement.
{"formula": "KPHSe3", "space_group": "C2/m", "property": "electric field gradients and quadrupole couplings", "method": {"name": "r²SCAN+rVV10", "program": "dft", "known_error": "In our tests on 74 crystals, 83 quadrupole couplings of various elements lay typically 10% from the measured ones, and within 25% four times in five, though small ones can be far off."}, "notes": ["The gradients are for atoms at rest. Vzz is the tensor's principal value of largest size. A coupling is the size of eQVzz/h, for the isotope's tabulated quadrupole moment Q (Stone, IAEA, INDC(NDS)-0833, 2021). A site's number counts its element's sites in the structure's order.", "Our tests had no ²H.", "The remaining notes are on the crystal's structure and ground state.", "The gap in r²SCAN+rVV10 is typically 20 to 30% too narrow, by our tests."], "structure": {"cell": {"a": 12.381, "b": 7.344, "c": 6.916, "beta": 108.1}, "sites": [["K", "4i", 0.1966, 0, 0.6968], ["P", "4i", 0.4725, 0, 0.3277], ["H", "4g", 0, 0.265, 0], ["Se", "4i", 0.2915, 0, 0.2089], ["Se", "8j", 0.058, 0.2522, 0.2668]], "relaxed_in": "r²SCAN+rVV10", "starting_structure": "a calculated one from the Alexandria database"}, "values": {"sites": {"K": {"Vzz_1e21_V_per_m2": 0.39, "asymmetry": 0.58, "Vzz_axis": "at 44° to its shortest bond (to Se)", "isotope": "39K", "quadrupole_coupling_size_MHz": 0.562, "highest_NQR_line_MHz": 0.296}, "P": {"Vzz_1e21_V_per_m2": -1.38, "asymmetry": 0.47}, "H": {"Vzz_1e21_V_per_m2": 0.36, "asymmetry": 0.25, "isotope": "2H", "quadrupole_coupling_size_MHz": 0.025, "highest_NQR_line_MHz": 0.02}, "Se1": {"Vzz_1e21_V_per_m2": 48.6, "asymmetry": 0.15}, "Se2": {"Vzz_1e21_V_per_m2": 42.4, "asymmetry": 0.74}}}, "ground_state": {"method": "r²SCAN+rVV10", "program": "dft", "energy_above_hull_meV_per_atom": 13, "magnetic_order": "none"}, "run_times": {"this_property": ["r²SCAN+rVV10 single point with electric field gradients (12 atoms, 135 k-points): 12 s on 16 vCPUs (Intel Xeon)."]}}